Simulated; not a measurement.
{"formula": "SrCa2Se3", "space_group": "P-3m1", "property": "lattice thermal conductivity", "of": {"temperature_K": 600}, "method": {"name": "the phonons' Boltzmann equation with three-phonon, four-phonon and isotope scattering, and wave-like tunnelling between branches, on forces from r²SCAN+rVV10", "program": "The DFT code, phono3py 4.13 and FourPhonon 1.3, with our own scripts for the force constants", "known_error": "In our test of r²SCAN near 300 K on 44 crystals that are bonded in three dimensions, it lay typically 13% above single crystals' measured values and 50% above polycrystals', and one in ten was off by a factor of 2."}, "notes": ["Sr and Ca are ordered here on sites with like surroundings, over which a real sample may mix them at random. The conductivity is the ordered model's. Scattering by disorder is left out, so the disordered alloy's may be several times lower, above all where it mixes unlike masses.", "The conductivity is a mean over directions, for the perfect lattice as it is at 0 K, whether or not that survives to this temperature.", "The force constants were fitted to the forces in 124 randomly displaced supercells, with Born charges found by perturbation theory with r²SCAN.", "The strongest bonds set the cubic forces' share, which says little of a loosely held atom.", "The carriers' medians are weighted by the heat that each mode carries, and that of the free path needn't be the product of the other two. These medians follow whichever modes still carry the heat, so more scattering can raise them.", "Branches are counted from the lowest at each wavevector.", "The phonons' mesh has 2,023 wavevectors, and a listed mode's share of the heat is that of all its equivalent wavevectors together. The modes nearest Γ also stand for the longer waves that the mesh misses, so their shares, and those of the lowest frequencies, depend on the mesh. The four-phonon rates are sampled at random, so the lifetime and share of a mode that is scattered mostly that way can be far off.", "Tunnelling between branches is in the conductivity, and is left out of the shares of the heat and of the medians.", "An element's sites are numbered in the order in which the structure lists them.", "Wavevectors q are in the reciprocal axes of the conventional cell.", "The remaining notes are on the crystal's structure and ground state.", "The gap in r²SCAN+rVV10 is typically 20 to 30% too narrow, by our tests."], "values": {"conductivity_W_per_m_K": 4.3, "conductivity_by_axis_W_per_m_K": {"a": 4.3, "b": 4.3, "c": 4.3}, "isotopically_pure_conductivity_W_per_m_K": 4.4, "conductivity_in_100_nm_grains_W_per_m_K": 3.4, "conductivity_by_axis_within_one_100_nm_grain_W_per_m_K": {"a": 3.5, "b": 3.5, "c": 3.2}, "frequency_below_which_heat_is_carried_in_100_nm_grains_cm-1": {"50%": 85, "90%": 133}, "percent_of_heat_by_the_lowest_three_branches_in_100_nm_grains": 53, "lattice_thermal_diffusivity_mm2_per_s": 2.9, "isochoric_heat_capacity_MJ_per_m3_K": 1.5, "heat_carriers": {"median_free_path_nm": 13, "median_speed_km_per_s": 2.3, "median_lifetime_ps": 5.9, "percent_of_heat_capacity_that_carries_half_the_heat": 4.8}, "frequency_below_which_heat_is_carried_cm-1": {"50%": 76, "90%": 128}, "percent_of_heat_by_frequency_cm-1": {"0 to 20": 7, "20 to 40": 14, "40 to 60": 17, "60 to 80": 15, "80 to 100": 18, "100 to 120": 15, "120 to 140": 9, "140 to 160": 2, "over 160": 3}, "percent_of_heat_by_branch": {"1": 25, "2": 18, "3": 18, "4": 7, "5": 9, "6": 7, "7 to 18": 16}, "modes_that_carry_the_most_heat": [{"branch": 2, "at": "q = (1/17, 0, 1/7)", "equivalent_wavevectors": 6, "frequency_cm-1": 18, "speed_km_per_s": 2.5, "lifetime_ps": 150, "percent_of_heat": 2.6}, {"branch": 1, "at": "q = (1/17, 0, 1/7)", "equivalent_wavevectors": 6, "frequency_cm-1": 18, "speed_km_per_s": 2.5, "lifetime_ps": 130, "percent_of_heat": 2.3}, {"branch": 1, "at": "q = (1/17, 1/17, 0)", "equivalent_wavevectors": 6, "frequency_cm-1": 23, "speed_km_per_s": 2.5, "lifetime_ps": 130, "percent_of_heat": 2.1}, {"branch": 3, "at": "q = (0, 0, 1/7)", "equivalent_wavevectors": 2, "frequency_cm-1": 21, "speed_km_per_s": 4.6, "lifetime_ps": 81, "percent_of_heat": 1.8}, {"branch": 1, "at": "q = (2/17, 1/17, 1/7)", "equivalent_wavevectors": 12, "frequency_cm-1": 37, "speed_km_per_s": 2.3, "lifetime_ps": 54, "percent_of_heat": 1.2}, {"branch": 3, "at": "q = (1/17, 0, 0)", "equivalent_wavevectors": 6, "frequency_cm-1": 26, "speed_km_per_s": 4.9, "lifetime_ps": 12, "percent_of_heat": 1.0}, {"branch": 1, "at": "q = (1/17, 1/17, 2/7)", "equivalent_wavevectors": 12, "frequency_cm-1": 33, "speed_km_per_s": 2.5, "lifetime_ps": 38, "percent_of_heat": 1.0}, {"branch": 3, "at": "q = (0, 1/17, 1/7)", "equivalent_wavevectors": 6, "frequency_cm-1": 33, "speed_km_per_s": 4.6, "lifetime_ps": 15, "percent_of_heat": 0.9}], "heat_capacity_weighted_anharmonic_linewidth_percent_of_frequency": 2.1, "cubic_forces_at_classical_thermal_displacements_percent_of_harmonic": 26, "four_phonon_percent_of_heat_carrying_phonons_scattering": 20, "tunnelling_percent_of_conductivity": 5}, "structure": {"cell": {"a": 4.255, "c": 10.437}, "sites": [["Sr", "1a", 0, 0, 0], ["Ca", "2d", "1/3", "2/3", 0.3388], ["Se", "1b", 0, 0, 0.5], ["Se", "2d", "1/3", "2/3", 0.8217]], "relaxed_in": "r²SCAN+rVV10", "starting_structure": "a calculated one from the Open Quantum Materials Database"}, "ground_state": {"method": "r²SCAN+rVV10", "program": "dft", "energy_above_hull_meV_per_atom": 9, "magnetic_order": "none"}, "notes_on_the_results": {"notes": ["The conductivity would be 33% higher without four-phonon scattering, and 1% lower in the relaxation-time approximation.", "Our own correction for the longest sound waves, which phono3py's mesh samples poorly, gives 5% of the conductivity.", "The grains' walls are taken to scatter every phonon. The conductivity in grains includes 0.20 W/(m K) of tunnelling, which was calculated again with the walls' scattering added to the modes' widths. The values by axis within one grain include tunnelling.", "Tunnelling isn't calculated again for the mean values without four-phonon scattering and with one isotope of each element, but is held at 0.20 W/(m K).", "By the fitted force constants, the lowest optical mode at Γ is 89 cm⁻¹, moving the atoms mostly perpendicular to c, with 52% of its kinetic energy on Se (45% on Se1), 36% on Sr and 11% on Ca; and the lowest mode of the waves that double the cell, at A, is 47 cm⁻¹, moving the atoms mostly perpendicular to c, with 50% of its kinetic energy on Se (50% on Se2) and 42% on Sr. A mode can be low because its atoms are heavy, so these shares needn't show which atom is held most loosely.", "A separate calculation of its harmonic spectrum, by frozen waves, found no imaginary mode at its own wavevectors."]}, "run_times": {"this_property": ["Drawing of randomly displaced supercells: 1 s on 4 vCPUs (Intel Xeon).", "r²SCAN+rVV10 single point, 94 runs: from 6 s (24 atoms, 16 k-points) to 25 s (30 atoms, 36 k-points) on 16 vCPUs, summing to 16 min.", "r²SCAN+rVV10 single point, 34 runs: from 15 s (18 atoms, 16 k-points) to 24 s (18 atoms, 18 k-points) on 4 vCPUs (AMD EPYC), summing to 11 min.", "r²SCAN DFPT permittivity and Born charges with their ground state (6 atoms, 81 k-points, further k-points of its own for the field's response): 33 s on 4 vCPUs (AMD EPYC).", "phono3py and FourPhonon, phonon Boltzmann transport with three-phonon scattering and randomly sampled four-phonon processes, after a fit of force constants to given forces (6 atoms, 2,023 three-phonon q-points): 3.5 min on 16 vCPUs (Intel Xeon).", "Together these used 5.9 vCPU-hours."]}}